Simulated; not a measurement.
{"formula": "Li5CmO5", "space_group": "C2/m", "property": "relaxed structure and formation energy", "method": {"name": "r²SCAN", "program": "dft", "known_error": "On compounds of Pa to Cm in our tests, with or without rVV10, it missed over 50 measured formation enthalpies by 0.07 to 0.08 eV per atom and 147 volumes by 2.2% on average."}, "notes": ["DFT took every step of the relaxation. No distortion of lower symmetry was looked for, except any that an order of spins or orbitals brings, so the crystal may be unstable against one.", "The values with spin–orbit coupling rest on a further run, with no atom moved and the spins started along c. All the others leave it out. With Pa to Cm we haven't tested the coupling's effect on the formation energy against measurement, and it can differ much between functionals and between programs.", "The hull is built from a list of measured and predicted phases of these elements, in the same method. Most of those were relaxed by a learned potential and then loosely by DFT, which in a few left the potential's cell as it was.", "In our tests the cohesive energies of Th to Cm missed by up to 1 eV per atom.", "The density takes Cm's mass number as 247.", "The states at the Fermi level are averaged over about 0.1 eV.", "A label such as Li1 counts that element's sites, in the structure's order.", "The formation energy is relative to bcc Li, antiferromagnetic distorted double hcp Cm and O₂ molecules.", "Our list of phases has no other structure of this formula, so none was compared.", "Nearly all the compounds of Cm from which the hull is built are copies of like elements' compounds, so a missing competing phase is likelier than usual.", "A partly filled 5f shell has several states in r²SCAN, and a calculation can end in one that is up to 0.1 eV per atom above the lowest, with another gap and another ranking of the magnetic orders.", "The moments on curium are the spins alone, without the orbital moment, which opposes the spin and is usually as large or larger. The real moments on curium, and their order, may be quite different, or they may vanish.", "Curium has no stable isotope, so this crystal is radioactive.", "r²SCAN can choose the wrong magnetic order in a metal."], "caution": "Some of these results are doubtful; see the notes after them.", "structure": {"cell": {"a": 9.882, "b": 4.357, "c": 5.998, "beta": 112}, "sites": [["Li", "2a", 0, 0, 0], ["Li", "4i", 0.2906, 0, 0.1672], ["Li", "4i", 0.3159, 0, 0.6355], ["Cm", "2c", 0, 0, 0.5], ["O", "2d", 0, 0.5, 0.5], ["O", "4i", 0.1493, 0, 0.3168], ["O", "4i", 0.1727, 0, 0.8249]], "relaxed_in": "r²SCAN", "before_relaxation": {"source": "a guess, made by putting other elements into another crystal's structure, with its cell estimated from like compounds, by learned potentials and a fit to DFT's volumes", "space_group": "C2/m", "cell": {"a": 10.027, "b": 4.316, "c": 6.031, "beta": 110.88}, "sites": [["Li", "2a", 0, 0, 0], ["Li", "4i", 0.2866, 0, 0.1609], ["Li", "4i", 0.3122, 0, 0.6363], ["Cm", "2c", 0, 0, 0.5], ["O", "2d", 0, 0.5, 0.5], ["O", "4i", 0.1493, 0, 0.3167], ["O", "4i", 0.1691, 0, 0.8231]]}}, "values": {"formation_energy_eV_per_atom": -2.167, "energy_above_hull_meV_per_atom": 33, "cohesive_energy_eV_per_atom": 4.52, "band_gap_eV": 0.0, "states_at_fermi_level_per_eV_per_atom": 0.28, "unenhanced_sommerfeld_coefficient_mJ_per_K2_per_mol_of_atoms": 0.66, "density_g_per_cm3": 5.02, "volume_Å3_per_atom": 10.88, "magnetic_order": "ferromagnetic", "kind_of_order_is_decided_in_this_method": true, "net_moment_μB_per_formula_unit": 5.0, "formation_energy_with_spin_orbit_eV_per_atom": -2.208, "band_gap_with_spin_orbit_eV": 0.0, "states_at_fermi_level_with_spin_orbit_per_eV_per_atom": 0.28, "dimensions_of_bonding": 3, "is_polar": false, "nearest_neighbours_Å": {"Li–O": 1.92, "Cm–O": 2.05}, "neighbours": {"Li1": "4 O (2 at 1.92 and 2 at 2.32 Å, the nearest two 180° apart) [LiO₄ square, uneven bonds]", "Li2": "5 O (2 at 1.92 to 1.94 and 3 at 2.21 to 2.27 Å, the nearest two 104° apart) [LiO₅ square pyramid]", "Li3": "5 O at 2.00 to 2.25 Å [LiO₅ square pyramid]", "Cm": "6 O (2 at 2.05, 2 at 2.14 and 2 at 2.18 Å) [CmO₆ octahedron]", "O1": "2 Cm at 2.18 Å and 4 Li (2 at 2.25 and 2 at 2.27 Å)", "O2": "5 Li (2 at 1.92, 1 at 2.00 and 2 at 2.21 Å) and 1 Cm at 2.14 Å", "O3": "5 Li at 1.94 to 2.32 Å and 1 Cm at 2.05 Å"}, "shortest_distances_of_other_pairs_Å": {"Li–Li": 2.66, "Li–Cm": 2.92}, "lowest_mixture_of_other_formulas": [{"formula": "Li3CmO4", "space_group": "I4/mmm", "share_of_atoms": 0.727, "formation_energy_eV_per_atom": -2.281, "structure_is_by_analogy": true}, {"formula": "Li2O", "space_group": "Fm-3m", "share_of_atoms": 0.273, "formation_energy_eV_per_atom": -1.982, "structure_is_from": "the Materials Project"}], "energy_above_that_mixture_meV_per_atom": 33}, "notes_on_the_results": {"notes": ["Through its 4 O, Li1 shares edges with 2 Li and 2 Cm, and corners with 12 Li (Li–O–Li 98 to 176°). Through its 5 O, Li2 shares edges with 6 Li and 2 Cm, and corners with 7 Li (Li–O–Li 98 to 180°) and 2 Cm. Through its 5 O, Li3 shares edges with 5 Li and 3 Cm, and corners with 9 Li (Li–O–Li 99 to 180°). Through its 6 O, Cm shares edges with 12 Li, and corners with 4 Li and 2 Cm (Cm–O–Cm 180°).", "The relaxed crystal is itself among the listed phases, one built by analogy with a form of Li₅PuO₅.", "r²SCAN puts the filled 5f levels of curium too high and the empty ones too low, which can close a gap, and then makes its magnetic order unreliable. Such salts are usually insulators, so the real crystal may well have a gap."]}, "run_times": {"relaxation_and_ground_state": ["r²SCAN single point, 4 runs (11 atoms, spin-polarised): from 26 s (72 k-points) to 35 s (196 k-points, light settings) on 4 vCPUs (Intel Xeon), summing to 2.1 min.", "r²SCAN single point, 18 runs (spin-polarised): from 14 s (22 atoms, 100 k-points, light settings) to 2.7 min (44 atoms, 60 k-points, light settings) on 16 vCPUs (Intel Xeon), summing to 14 min.", "r²SCAN relaxation, 6 runs (spin-polarised): from 78 s (22 atoms, 80 k-points, 7 steps) to 7.0 min (22 atoms, 480 k-points, 8 steps) on 16 vCPUs, summing to 17 min.", "r²SCAN single point with band energies, 2 runs (11 atoms, 960 k-points, spin-polarised): 78 s (bands at 90 k-points) and 1.7 min (bands at 506 k-points) on 16 vCPUs (Intel Xeon).", "r²SCAN single point with density of states (11 atoms, 240 k-points, 1,920-point k-mesh for the density of states, spin-polarised): 24 s on 16 vCPUs (Intel Xeon).", "r²SCAN+SOC single point with density of states (11 atoms, 240 k-points, 1,920-point k-mesh for the density of states): 4.7 min on 16 vCPUs (Intel Xeon).", "Together these used 11 vCPU-hours."]}}